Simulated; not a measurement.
{"formula": "MgSe", "space_group": "F-43m", "property": "surface energy and band edges", "of": {"face": "(1 0 0)", "termination": "half a plane of Mg, with Se at 1.48 Å beneath it as cut"}, "method": {"name": "r²SCAN+rVV10 on a slab, with HSE06 for the band edges that are marked so", "program": "dft", "known_error": "In our tests on ten faces, ionisation energies were on average 0.4 eV off in HSE06 and 0.8 in r²SCAN, and up to 1.1 and 1.7 too low (MgO), and seven faces' affinities 0.3 and 0.4 eV off on average, and up to 0.9 and 1.2; the surface energy is untested."}, "notes": ["The band edges are the crystal's own, and leave out the face's states in the gap.", "The cut leaves half of one plane on each side, and a face that ends in a whole plane can have very different values.", "The cut breaks 11.4 Mg–Se (2.57 Å) bonds per nm², for the two new faces together.", "The slab is bare and stoichiometric. A learned potential (PET-OMat) chose its cut and starting positions, from which r²SCAN+rVV10 relaxed it, with its middle held. A reconstruction may have been missed.", "The remaining notes are on the crystal's structure and ground state.", "The gap in r²SCAN+rVV10 is typically 20 to 30% too narrow, by our tests."], "caution": "Some of these results are doubtful; see the notes after them.", "structure": {"cell": {"a": 5.928}, "sites": [["Mg", "4a", 0, 0, 0], ["Se", "4c", 0.25, 0.25, 0.25]], "relaxed_in": "r²SCAN+rVV10", "starting_structure": "a calculated one from the Open Quantum Materials Database", "slab": {"atoms": 28, "thickness_A": 20.7, "surface_cell": {"a": 5.93, "b": 5.93, "gamma": 90.0}}}, "values": {"surface_energy_J_per_m2": 0.95, "ionisation_energy_eV": 5.89, "electron_affinity_eV": 2.58, "ionisation_energy_hse06_eV": 6.19, "electron_affinity_hse06_eV": 2.52, "gap_at_face_eV": 3.14, "empty_surface_states_below_conduction_bottom_eV": 0.18, "tensile_surface_stress_averaged_over_directions_N_per_m": -0.3, "outer_atoms_move_out_from_slab_middle_A": {"Mg": -1.12}}, "ground_state": {"method": "r²SCAN+rVV10", "program": "dft", "energy_above_hull_meV_per_atom": 24, "magnetic_order": "none"}, "notes_on_the_results": {"notes": ["Relaxing moves Mg atoms by up to 1.1 Å, so the values are of a face that has rearranged, and may no longer end as it was cut.", "The remaining notes are on the crystal's structure and ground state.", "The crystal lies 24 meV per atom above another structure of this formula, a measured one (COD 9008673) in space group Fm-3m."]}, "run_times": {"this_property": ["The learned potential PET-OMat, first guess at the structure, which DFT may not use (2 atoms): 14 s on 4 vCPUs (Intel Xeon).", "The learned potential PET-OMat, screening and relaxations of candidate slabs, 4 runs (at most 128 atoms): from 33 s to 98 s (both of those: 1 face) on 16 vCPUs (AMD EPYC), summing to 4.2 min.", "r²SCAN+rVV10 relaxation in a fixed cell (14 atoms, 12 k-points, cell with vacuum, 4 steps): 23 s on 4 vCPUs (AMD EPYC).", "r²SCAN+rVV10 relaxation in a fixed cell, 5 runs (cell with vacuum): from 9 s (20 atoms, 9 k-points, 3 steps) to 59 s (72 atoms, 4 k-points, 4 steps) on 16 vCPUs, summing to 2.2 min.", "r²SCAN+rVV10 single point, 9 runs: from 4 s (2 atoms, 240 k-points) to 38 s (20 atoms, 20 k-points, cell with vacuum) on 4 vCPUs (AMD EPYC), summing to 2.4 min.", "r²SCAN+rVV10 single point, 11 runs: from 14 s (2 atoms, 3,744 k-points) to 3.0 min (72 atoms, 42 k-points, cell with vacuum) on 16 vCPUs (AMD EPYC), summing to 10 min.", "r²SCAN+rVV10 single point with band energies, 3 runs (cell with vacuum): from 23 s (20 atoms, 20 k-points, bands at 33 k-points) to 2.7 min (72 atoms, 6 k-points, bands at 17 k-points) on 16 vCPUs (AMD EPYC), summing to 3.7 min.", "r²SCAN+rVV10 single point with band energies (2 atoms, 5×5×5 k-mesh, bands at 1 k-point): 3 s on 4 vCPUs (AMD EPYC).", "HSE06 single point with band energies (2 atoms, 5×5×5 k-mesh, bands at 2 k-points): 8 s on 16 vCPUs (Intel Xeon).", "HSE06 single point, 2 runs (9 k-points, cell with vacuum): 62 s (14 atoms) and 3.4 min (20 atoms) on 16 vCPUs (AMD EPYC).", "HSE06 single point (52 atoms, 4 k-points, cell with vacuum): 26 min on 32 vCPUs (AMD EPYC).", "Together these used 21 vCPU-hours.", "These runs were for 5 cuts of its faces together."]}}